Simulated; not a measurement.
{"formula": "BaAu2GeTe2S2", "space_group": "C2", "property": "Bader charges", "method": {"name": "r²SCAN+rVV10, with Bader's analysis of the density", "program": "our DFT code", "known_error": "In our tests on over 100 crystals, our DFT code's and VASP's mean charges of an element differed by 0.01 e in the median, and by about 0.3 e at most, in perchlorates, where our DFT code's match a calculation with all the electrons."}, "notes": ["Sites are numbered by element in the order of the structure's list, and are given only where an element's atoms differ by 0.05 e or more.", "A Bader charge is not an oxidation state: in a salt it's usually smaller, and in an alloy it also counts how the atoms share the space.", "Our own script averages the atoms' charges, and gives any maximum of the density on a bond between two like atoms of a non-metal or metalloid to those atoms.", "The values leave out spin–orbit coupling.", "The remaining notes are on the crystal's structure and ground state.", "Without spin–orbit coupling, a narrow gap in r²SCAN+rVV10 of a compound of Sb, Te, Hg or Tl can be too wide as well as too narrow."], "values": {"mean_charges_e": {"Ba": 1.52, "Au": -0.1, "Ge": 0.91, "Te": -0.32, "S": -0.8}, "charges_of_unlike_sites_e": {"Au1": 0.05, "Au2": -0.25}, "mean_basin_volumes_Å3": {"Ba": 29.6, "Au": 28.0, "Ge": 16.1, "Te": 36.8, "S": 28.8}}, "structure": {"cell": {"a": 10.332, "b": 8.424, "c": 6.775, "beta": 127.82}, "sites": [["Ba", "2a", 0, 0, 0], ["Au", "2b", 0, 0.3296, 0.5], ["Au", "2b", 0, 0.6792, 0.5], ["Ge", "2a", 0, 0.4719, 0], ["Te", "4c", 0.1936, 0.6567, 0.3802], ["S", "4c", 0.1536, 0.3227, 0.9394]], "relaxed_in": "r²SCAN+rVV10", "starting_structure": "a calculated one from the Open Quantum Materials Database"}, "ground_state": {"method": "r²SCAN+rVV10", "program": "our DFT code", "energy_above_hull_meV_per_atom": 119, "magnetic_order": "none"}, "run_times": {"this_property": ["Our DFT code, r²SCAN+rVV10 single point with Bader charges (8 atoms, 180 k-points): 49 s on 4 vCPUs (AMD EPYC)."]}}